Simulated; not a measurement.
{"formula": "BaMg5Al2", "space_group": "Immm", "property": "electric field gradients and quadrupole couplings", "method": {"name": "r²SCAN", "program": "dft", "known_error": "In our tests on 74 crystals, 83 quadrupole couplings of various elements lay typically 10% from the measured ones, and within 25% four times in five, though small ones can be far off."}, "notes": ["The gradients are for atoms at rest. Vzz is the tensor's principal value of largest size. A coupling is the size of eQVzz/h, for the isotope's tabulated quadrupole moment Q (Stone, IAEA, INDC(NDS)-0833, 2021). A site's number counts its element's sites in the structure's order."], "caution": "Some of these results are doubtful; see the notes after them.", "values": {"sites": {"Ba": {"Vzz_1e21_V_per_m2": 6.59, "asymmetry": 0.16, "isotope": "137Ba", "quadrupole_coupling_size_MHz": 37.6, "highest_NQR_line_MHz": 18.9}, "Mg1": {"Vzz_1e21_V_per_m2": -1.93, "asymmetry": 0.42, "isotope": "25Mg", "quadrupole_coupling_size_MHz": 9.29, "highest_NQR_line_MHz": 2.7}, "Mg2": {"Vzz_1e21_V_per_m2": -0.79, "asymmetry": 0.77, "isotope": "25Mg", "quadrupole_coupling_size_MHz": 3.81, "highest_NQR_line_MHz": 1.05}, "Al": {"Vzz_1e21_V_per_m2": 0.08, "asymmetry": 0.53, "Vzz_axis": "along c (towards a neighbouring Mg)", "isotope": "27Al", "quadrupole_coupling_size_MHz": 0.287, "highest_NQR_line_MHz": 0.082}}}, "structure": {"cell": {"a": 4.575, "b": 8.332, "c": 11.02}, "sites": [["Ba", "2a", 0, 0, 0], ["Mg", "2d", 0.5, 0, 0.5], ["Mg", "8l", 0, 0.1812, 0.3444], ["Al", "4j", 0.5, 0, 0.2479]], "relaxed_in": "r²SCAN", "starting_structure": "a calculated one from the Alexandria database"}, "ground_state": {"method": "r²SCAN", "program": "dft", "energy_above_hull_meV_per_atom": 23, "magnetic_order": "none"}, "notes_on_the_results": {"notes": ["At Al, a coarser mesh of k-points changes the gradient by 43%.", "By Löwdin's projections, Al's p orbital along the axis of Vzz holds 1.13 electrons, and the two across it 1.20 each on average. These counts move charge from anions to cations, so they compare only between sites with like neighbours, and to about 0.03 electron. In our tests an imbalance of under 0.2 electron followed the gradient poorly.", "At Ba, Mg1 and Mg2, a coarser mesh of k-points may change the gradient by up to a quarter, or by 0.04 × 10²¹ V/m² where it is small."]}, "run_times": {"this_property": ["r²SCAN single point with electric field gradients, 2 runs (8 atoms): 12 s (864 k-points) and 19 s (2,160 k-points) on 16 vCPUs (AMD EPYC).", "r²SCAN single point (8 atoms, 432 k-points): 27 s on 4 vCPUs (AMD EPYC).", "Together these used 10 vCPU-minutes."]}}